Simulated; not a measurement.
{"formula": "Ti4FeCo3", "space_group": "P4/mmm", "property": "magnetic moments under pressure", "method": {"name": "r²SCAN, from cells of slightly less and more volume with the shape and atoms relaxed, at 0 K", "program": "dft", "known_error": "In our tests of r²SCAN on three strongly magnetic metals, the net moment's fall with pressure was within 12% of the measured one in two of them, but three times too small in YFe₂, and in 29 crystals whose d ln m/d ln V was 1 or more, another meta-GGA found no magnetic order in half, and typically differed by a factor of two in the rest."}, "notes": ["The remaining notes are on the crystal's structure and ground state.", "r²SCAN can give a metal moments that are too large, or that the real one lacks, and can choose the wrong order."], "structure": {"cell": {"a": 4.222, "c": 5.971}, "sites": [["Ti", "4i", 0, 0.5, 0.2481], ["Fe", "1a", 0, 0, 0], ["Co", "1b", 0, 0, 0.5], ["Co", "1c", 0.5, 0.5, 0], ["Co", "1d", 0.5, 0.5, 0.5]], "relaxed_in": "r²SCAN", "starting_structure": "a calculated one from the Alexandria database"}, "values": {"log_moment_slope_with_log_volume": 2.62, "hydrostatic_bulk_modulus_GPa": 154}, "ground_state": {"method": "r²SCAN", "program": "dft", "energy_above_hull_meV_per_atom": 0, "magnetic_order": "ferromagnetic"}, "notes_on_the_results": {"notes": ["With 2% less and more volume (steps of 0.02 in ln V), and the shape and atoms relaxed, in the same magnetic order, the pressure changes by +3.23 and −2.95 GPa, which is a bulk modulus of 154 GPa. Each 1% of volume changes a by 0.33% and c by 0.34%.", "The integral of the spin density's size, which is 1.08 μB per atom, changes by −5.27% when squeezed and by +5.20% when stretched, so d ln m/d ln V is 2.62. The net moment changes by +0.002 and +0.001 μB per formula unit."]}, "run_times": {"this_property": ["r²SCAN relaxation in a fixed cell, 5 runs (8 atoms, 810 k-points, spin-polarised): from 11 s (1 step) to 16 s (2 steps) on 16 vCPUs (AMD EPYC), summing to 66 s."]}}